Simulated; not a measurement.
{"formula": "PtAl", "space_group": "C2/m", "property": "orbital make-up of the electronic states", "method": {"name": "r²SCAN, with Löwdin's projections of the states", "program": "our DFT code", "known_error": "In our tests on 61 crystals, our DFT code and VASP agreed within 0.05 eV on a centre and 1 point on a share nine times in ten, but another choice of orbitals often changes a share by 10 to 60% of itself, and typically moves a centre by 0.1 eV, or by 0.3 for an early metal's d and 0.7 for a metal's p."}, "notes": ["Our DFT code projects the states on free atoms' orbitals, made orthogonal by Löwdin's method, and our own script averages over energy, so counts and shares are approximate.", "A shell's centre is the mean energy of the middle 80% of its filled states, over all its element's atoms, and its marks are the means around their 10% and 90% points. Its count includes its share of the bonds, so a formally empty shell has one too.", "Energies are from the Fermi level, and states are counted down to −12 eV, or −17 for Al 3p. A shell may have gaps between its marks, so its centre is a mean and needn't be a level. Weight in a distant band can pull a mark far out, and the centre too.", "Densities of states are of both spins, and are converged to about 5%, except beside narrow peaks and in dips. Those at the Fermi level are averaged over about 0.1 eV, so beside a steep edge they take in its tail.", "The rest of the states lies in shells that aren't named, such as most elements' outer s, or in no orbital, as between the atoms. Most metals' empty p shells aren't projected on, so their neighbours' counts and shares take in part of that weight.", "These states are calculated without spin–orbit coupling, which would split Pt 5d."], "values": {"filled_shells": {"Pt 5d": {"electrons_per_atom": 9.1, "centre_eV": -4.08, "lower_mark_eV": -6.4, "upper_mark_eV": -1.9}, "Al 3p": {"electrons_per_atom": 2.2, "centre_eV": -4.7, "lower_mark_eV": -8.7, "upper_mark_eV": -0.9}}, "states_at_the_fermi_level_per_eV_per_atom": 0.18, "mean_states_per_eV_per_atom_in_ranges_from_the_fermi_level": {"−1.5 to 0 eV": 0.39, "−0.3 to 0 eV": 0.21, "0 to 0.3 eV": 0.15, "0 to 1.5 eV": 0.19}, "shares_at_the_fermi_level_percent": {"Al 3p": 44, "Pt 5d": 30, "the rest": 26}, "states_at_the_fermi_level_per_eV_per_atom_of_its_element": {"Pt 5d": 0.11, "Al 3p": 0.15}}, "structure": {"cell": {"a": 8.997, "b": 3.188, "c": 4.242, "beta": 106.14}, "sites": [["Pt", "4i", 0.1171, 0, 0.3058], ["Al", "4i", 0.3808, 0, 0.1834]], "relaxed_in": "r²SCAN", "starting_structure": "a calculated one from the Alexandria database"}, "ground_state": {"method": "r²SCAN", "program": "our DFT code", "energy_above_hull_meV_per_atom": 76, "magnetic_order": "none"}, "notes_on_the_results": {"notes": ["Within 1.5 eV of the Fermi level the density of states, per eV and atom and averaged over about 0.1 eV, is highest (0.61) at the lower end of that range. Within 1.5 eV of the Fermi level it is lowest (0.14) at +0.20 eV.", "The remaining notes are on the crystal's structure and ground state.", "The crystal lies 76 meV per atom above another structure of this formula, one from the Materials Project in space group P2_13."]}, "run_times": {"this_property": ["Our DFT code, r²SCAN single point with density of states (4 atoms, 1,296 k-points, 7,744-point k-mesh for the density of states): 17 s on 16 vCPUs (Intel Xeon)."]}}